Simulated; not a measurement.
{"formula": "BaCu2Al2", "space_group": "I4/mmm", "property": "relaxed structure and formation energy", "method": {"name": "r²SCAN", "program": "dft", "known_error": "On alloys and other crystals with few anions or none in our tests, it missed measured formation enthalpies by 0.05 eV per atom and volumes by 1.5% on average. Its competing phases and elements may have used any of our builds. Put on one zero, their energies agreed within 0.13 meV per atom in nine of ten, but about one magnetic run in fifty ended in another state."}, "notes": ["A learned potential took the relaxation's first steps, and DFT finished it. No distortion of lower symmetry was looked for, except any that an order of spins or orbitals brings, so the crystal may be unstable against one.", "The hull is built from a list of measured and predicted phases of these elements, in the same method. Most of those were relaxed by a learned potential and then loosely by DFT, which in a few left the potential's cell as it was.", "In our tests the cohesive energies of 22 transition metals missed by 0.4 eV per atom on average, and a compound carries its elements' errors in proportion.", "The states at the Fermi level are averaged over about 0.1 eV.", "The formation energy is relative to bcc Ba, fcc Cu and fcc Al.", "Our list of phases has no other structure of this formula, so none was compared."], "structure": {"cell": {"a": 4.244, "c": 11.997}, "sites": [["Ba", "2a", 0, 0, 0], ["Cu", "4e", 0, 0, 0.3564], ["Al", "4d", 0, 0.5, 0.25]], "relaxed_in": "r²SCAN", "before_relaxation": {"source": "a calculated one from the Alexandria database", "space_group": "I4/mmm", "cell": {"a": 4.272, "c": 11.969}, "sites": [["Ba", "2a", 0, 0, 0], ["Cu", "4e", 0, 0, 0.3603], ["Al", "4d", 0, 0.5, 0.25]]}}, "values": {"formation_energy_eV_per_atom": -0.18, "energy_above_hull_meV_per_atom": 111, "cohesive_energy_eV_per_atom": 3.58, "band_gap_eV": 0.0, "states_at_fermi_level_per_eV_per_atom": 0.49, "unenhanced_sommerfeld_coefficient_mJ_per_K2_per_mol_of_atoms": 1.16, "density_g_per_cm3": 4.89, "volume_Å3_per_atom": 21.61, "magnetic_order": "none", "dimensions_of_bonding": 3, "is_polar": false, "nearest_neighbours_Å": {"Cu–Al": 2.48, "Ba–Cu": 3.46}, "neighbours": {"Ba": "8 Cu at 3.46 Å and 8 Al at 3.67 Å", "Cu": "4 Al at 2.48 Å, 1 Cu at 3.45 Å and 4 Ba at 3.46 Å", "Al": "4 Cu at 2.48 Å, 4 Al at 3.00 Å and 4 Ba at 3.67 Å"}, "lowest_mixture_of_other_formulas": [{"formula": "BaCu2Al3", "space_group": "Cmcm", "share_of_atoms": 0.6, "formation_energy_eV_per_atom": -0.336, "structure_is_from": "OQMD"}, {"formula": "BaCu2Al", "space_group": "R-3m", "share_of_atoms": 0.4, "formation_energy_eV_per_atom": -0.224, "structure_is_by_analogy": true}], "energy_above_that_mixture_meV_per_atom": 111}, "notes_on_the_results": {"notes": ["No lower state came from starting with parallel spins."]}, "run_times": {"relaxation_and_ground_state": ["The learned potential PET-MAD, first guess at the structure, which DFT may not use (5 atoms): 12 s on 4 vCPUs (AMD EPYC).", "r²SCAN single point, 5 runs (5 atoms): from 6 s (100 k-points, spin-polarised) to 16 s (864 k-points) on 4 vCPUs, summing to 50 s.", "r²SCAN relaxation (5 atoms, 400 k-points, 5 steps): 12 s on 4 vCPUs (AMD EPYC).", "r²SCAN single point with band energies (5 atoms, 400 k-points, bands at 184 k-points): 13 s on 4 vCPUs (AMD EPYC).", "Together these used 5.8 vCPU-minutes."]}}